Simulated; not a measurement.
{"formula": "SrCaZn2Ge2", "space_group": "P-3m1", "property": "relaxed structure and formation energy", "method": {"name": "r²SCAN", "program": "dft", "known_error": "On alloys and other crystals with few anions or none in our tests, it missed measured formation enthalpies by 0.05 eV per atom and volumes by 1.5% on average. Its competing phases and elements may have used any of our builds. Put on one zero, their energies agreed within 0.13 meV per atom in nine of ten, but about one magnetic run in fifty ended in another state."}, "notes": ["A learned potential took the relaxation's first steps, and DFT finished it. No distortion of lower symmetry was looked for, except any that an order of spins or orbitals brings, so the crystal may be unstable against one.", "The hull is built from a list of measured and predicted phases of these elements, in the same method. Most of those were relaxed by a learned potential and then loosely by DFT, which in a few left the potential's cell as it was.", "The states at the Fermi level are averaged over about 0.1 eV.", "The formation energy is relative to fcc Sr (ferromagnetic in r²SCAN, unlike the real metal; the moments lower that metal by about 8 meV per Sr atom), fcc Ca, hcp Zn and diamond Ge.", "Our list of phases has no other structure of this formula, so none was compared."], "values": {"formation_energy_eV_per_atom": -0.627, "energy_above_hull_meV_per_atom": 0, "cohesive_energy_eV_per_atom": 3.06, "band_gap_eV": 0.0, "states_at_fermi_level_per_eV_per_atom": 0.11, "unenhanced_sommerfeld_coefficient_mJ_per_K2_per_mol_of_atoms": 0.26, "density_g_per_cm3": 4.86, "volume_Å3_per_atom": 22.98, "magnetic_order": "none", "dimensions_of_bonding": 3, "is_polar": false, "nearest_neighbours_Å": {"Zn–Ge": 2.48, "Ca–Zn": 3.19, "Sr–Ge": 3.35}, "neighbours": {"Sr": "6 Ge at 3.35 Å and 6 Zn at 3.38 Å", "Ca": "6 Zn at 3.19 Å and 6 Ge at 3.23 Å", "Zn": "3 Ge at 2.48 Å, 3 Ca at 3.19 Å and 3 Sr at 3.38 Å", "Ge": "3 Zn at 2.48 Å, 3 Ca at 3.23 Å and 3 Sr at 3.35 Å"}, "lowest_mixture_of_other_formulas": [{"formula": "CaZnGe", "space_group": "P6_3/mmc", "share_of_atoms": 0.5, "formation_energy_eV_per_atom": -0.624, "structure_is_from": "the Materials Project"}, {"formula": "SrZnGe", "space_group": "P6_3/mmc", "share_of_atoms": 0.5, "formation_energy_eV_per_atom": -0.63, "structure_is_by_analogy": true}], "energy_above_that_mixture_meV_per_atom": 0}, "structure": {"cell": {"a": 4.299, "c": 8.615}, "sites": [["Sr", "1a", 0, 0, 0], ["Ca", "1b", 0, 0, 0.5], ["Zn", "2d", "1/3", "2/3", 0.2672], ["Ge", "2d", "1/3", "2/3", 0.7391]], "relaxed_in": "r²SCAN", "before_relaxation": {"source": "a calculated one from the Open Quantum Materials Database", "space_group": "P-3m1", "cell": {"a": 4.343, "c": 8.587}, "sites": [["Sr", "1a", 0, 0, 0], ["Ca", "1b", 0, 0, 0.5], ["Zn", "2d", "1/3", "2/3", 0.2654], ["Ge", "2d", "1/3", "2/3", 0.7371]]}}, "notes_on_the_results": {"notes": ["The relaxed crystal is itself among the listed phases, one from OQMD.", "No lower state came from starting with parallel spins.", "It has no gap, as the valence and conduction bands overlap, by at least 0.35 eV."]}, "run_times": {"relaxation_and_ground_state": ["The learned potential PET-MAD, first guess at the structure, which DFT may not use (6 atoms): 11 s on 4 vCPUs (AMD EPYC).", "r²SCAN single point, 5 runs (6 atoms): from 9 s (81 k-points, spin-polarised) to 15 s (882 k-points) on 4 vCPUs (AMD EPYC), summing to 53 s.", "r²SCAN relaxation (6 atoms, 375 k-points, 4 steps): 19 s on 4 vCPUs (AMD EPYC).", "r²SCAN single point with band energies, 2 runs (6 atoms, 405 k-points): 11 s (bands at 15 k-points) and 21 s (bands at 208 k-points) on 4 vCPUs (AMD EPYC).", "r²SCAN single point with band energies (6 atoms, 405 k-points, bands at 583 k-points): 12 s on 16 vCPUs (AMD EPYC).", "Together these used 11 vCPU-minutes."]}}